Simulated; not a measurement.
{"formula": "Mg5Sn3", "space_group": "Cmmm", "property": "plasma frequency and Fermi velocity", "method": {"name": "r²SCAN", "program": "The DFT code and BoltzTraP2 26.3.1", "known_error": "In our tests on 28 metals, its plasma frequencies missed the measured ones by 13% in the median and were mostly too high, most of all in the magnets Fe and FeSn, at 1.7 and 2.6 times the measured."}, "notes": ["BoltzTraP2 interpolated the bands from 1282 irreducible k-points. The sums over the Fermi surface are at 300 K, without spin–orbit coupling. The plasma frequency is Drude's, unscreened. All electrons are taken to have one mean free path λ, which isn't calculated. Correlations that make electrons heavier are left out.", "The remaining notes are on the crystal's structure and ground state.", "r²SCAN puts grey tin, the reference for Sn, about 0.1 eV per atom too far below white tin, the metal (against the real difference in Mehl et al., arXiv:2010.07168). So a metal's formation energy can be about 0.1 eV too high for each Sn atom, as our fit to measured intermetallics also finds, with a wide scatter. That changes its energy above the hull only where elemental Sn is a competing phase."], "values": {"plasma_frequency_eV": 4.46, "rms_fermi_velocity_1e5_m_per_s": 7.75, "resistivity_times_mean_free_path_1e-16_ohm_m2": 20.6, "lowest_plasma_frequency_eV": 3.89, "highest_plasma_frequency_eV": 5.12, "resistivity_times_mean_free_path_along_best_axis_1e-16_ohm_m2": 16.5, "resistivity_times_mean_free_path_along_worst_axis_1e-16_ohm_m2": 26.7}, "structure": {"cell": {"a": 7.881, "b": 10.293, "c": 4.64}, "sites": [["Mg", "2a", 0, 0, 0], ["Mg", "4e", 0.25, 0.25, 0], ["Mg", "4h", 0.2929, 0, 0.5], ["Sn", "2b", 0.5, 0, 0], ["Sn", "4j", 0, 0.182, 0.5]], "relaxed_in": "r²SCAN", "starting_structure": "a calculated one from the Alexandria database"}, "ground_state": {"method": "r²SCAN", "program": "dft", "energy_above_hull_meV_per_atom": 125, "magnetic_order": "none"}, "notes_on_the_results": {"notes": ["The plasma frequency is 5.12 eV along b, 4.29 along c and 3.89 along a, with a root mean square of 4.46. On their own k-mesh, these sums have 0.30 states per eV and atom at the Fermi level.", "The resistivity times λ is 16.5 × 10⁻¹⁶ Ω m² along b, 21.1 along c and 26.7 along a, with a harmonic mean of 20.6."]}, "run_times": {"this_property": ["r²SCAN single point with band energies (8 atoms, 240 k-points, bands at 75 k-points): 16 s on 4 vCPUs (AMD EPYC).", "r²SCAN single point with band energies, 6 runs (8 atoms, 240 k-points): from 8 s (bands at 186 k-points) to 22 s (bands at 1,282 k-points) on 16 vCPUs (AMD EPYC), summing to 79 s.", "BoltzTraP2, band interpolation and Boltzmann transport, 4 runs (8 atoms, 6 bands): from 6 s (75 irreducible k-points) to 10 s (1,282 irreducible k-points) on 4 vCPUs (AMD EPYC), summing to 28 s.", "Together these used 24 vCPU-minutes."]}}